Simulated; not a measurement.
{"formula": "GeVO4", "space_group": "I4_1md", "property": "infrared spectrum", "method": {"name": "r²SCAN+U (U = 1 eV on V), from the harmonic vibrations at Γ and the Born charges, with those charges from Berry phases, and with the electronic permittivity in HSE06", "program": "dft", "known_error": "In our tests of r²SCAN on 200 measured infrared and Raman lines of 41 crystals, half of the frequencies were within 1.6% and nine in ten within 7%, soft ones worst, but no intensity was compared with a measurement; none of those tests was on a magnet."}, "notes": ["By symmetry, the optical modes are 6B1 + 2B2, seen in Raman spectra alone; 5A1 + 9E, seen in both Raman and infrared spectra; and 2A2, seen in neither.", "Only a few kinds of bond are examined in naming a mode's motion, so it may also stretch others.", "The magnetic order has less symmetry than the atoms, and the modes are averaged over its domains, so any splitting that it causes is left out.", "The lines are at their harmonic, transverse frequencies. Stability away from Γ wasn't calculated. Intensities are areas, averaged over directions and for a mole of the formula as it's written. A relative one has the largest as 100, and is null where symmetry forbids the line. Brackets give the direction of the field that is absorbed. Only the main shares of the kinetic energy are given.", "The remaining notes are on the crystal's structure and ground state.", "r²SCAN+U can choose the wrong magnetic order, or give one to a crystal that really has none.", "A U can give moments to a compound with one d electron that really has none, as it does the metal SrVO₃, and VO₂, whose ions really pair."], "caution": "Some of these results are doubtful; see the notes after them.", "values": {"infrared_active_lines": 14, "strongest_line_cm-1": 236, "its_intensity_km_per_mol": 3862, "total_intensity_km_per_mol": 9360, "highest_polar_longitudinal_frequency_cm-1": 844, "lines": [{"frequency_cm-1": 172, "symmetry": "B2", "relative_intensity": null, "raman_active": true, "kinetic_energy": "O 100%"}, {"frequency_cm-1": 185, "symmetry": "E (⊥ c)", "relative_intensity": 1, "raman_active": true, "kinetic_energy": "Ge 40%, O 30%, V 30%"}, {"frequency_cm-1": 187, "symmetry": "B1", "relative_intensity": null, "raman_active": true, "kinetic_energy": "Ge 54%, V 39%"}, {"frequency_cm-1": 236, "symmetry": "E (⊥ c)", "relative_intensity": 100, "raman_active": true, "kinetic_energy": "O 60%, V 33%", "motion": "stretches V–O"}, {"frequency_cm-1": 268, "symmetry": "E (⊥ c)", "relative_intensity": 0, "raman_active": true, "kinetic_energy": "Ge 58%, V 34%"}, {"frequency_cm-1": 304, "symmetry": "E (⊥ c)", "relative_intensity": 13, "raman_active": true, "kinetic_energy": "O 73%, Ge 24%"}, {"frequency_cm-1": 321, "symmetry": "A1 (∥ c)", "relative_intensity": 46, "raman_active": true, "kinetic_energy": "O 75%, V 22%", "motion": "stretches V–O"}, {"frequency_cm-1": 325, "symmetry": "B2", "relative_intensity": null, "raman_active": true, "kinetic_energy": "O 100%"}, {"frequency_cm-1": 331, "symmetry": "A2", "relative_intensity": null, "raman_active": false, "kinetic_energy": "O 100%"}, {"frequency_cm-1": 396, "symmetry": "E (⊥ c)", "relative_intensity": 3, "raman_active": true, "kinetic_energy": "V 64%, Ge 25%"}, {"frequency_cm-1": 423, "symmetry": "A1 (∥ c)", "relative_intensity": 4, "raman_active": true, "kinetic_energy": "Ge 56%, V 34%"}, {"frequency_cm-1": 427, "symmetry": "B1", "relative_intensity": null, "raman_active": true, "kinetic_energy": "V 54%, Ge 40%"}, {"frequency_cm-1": 474, "symmetry": "A2", "relative_intensity": null, "raman_active": false, "kinetic_energy": "O 100%"}, {"frequency_cm-1": 489, "symmetry": "E (⊥ c)", "relative_intensity": 19, "raman_active": true, "kinetic_energy": "O 98%", "motion": "stretches V–O"}, {"frequency_cm-1": 504, "symmetry": "E (⊥ c)", "relative_intensity": 0, "raman_active": true, "kinetic_energy": "O 100%", "motion": "stretches Ge–O"}, {"frequency_cm-1": 522, "symmetry": "B1", "relative_intensity": null, "raman_active": true, "kinetic_energy": "O 95%", "motion": "stretches V–O and Ge–O"}, {"frequency_cm-1": 524, "symmetry": "A1 (∥ c)", "relative_intensity": 20, "raman_active": true, "kinetic_energy": "O 83%, V 16%", "motion": "stretches V–O and Ge–O"}, {"frequency_cm-1": 565, "symmetry": "B1", "relative_intensity": null, "raman_active": true, "kinetic_energy": "O 94%", "motion": "stretches V–O"}, {"frequency_cm-1": 605, "symmetry": "E (⊥ c)", "relative_intensity": 2, "raman_active": true, "kinetic_energy": "O 97%", "motion": "stretches Ge–O and V–O"}, {"frequency_cm-1": 618, "symmetry": "A1 (∥ c)", "relative_intensity": 0, "raman_active": true, "kinetic_energy": "O 99%", "motion": "stretches Ge–O"}, {"frequency_cm-1": 619, "symmetry": "E (⊥ c)", "relative_intensity": 32, "raman_active": true, "kinetic_energy": "O 89%", "motion": "stretches Ge–O"}, {"frequency_cm-1": 753, "symmetry": "B1", "relative_intensity": null, "raman_active": true, "kinetic_energy": "O 98%", "motion": "stretches Ge–O"}, {"frequency_cm-1": 777, "symmetry": "A1 (∥ c)", "relative_intensity": 0, "raman_active": true, "kinetic_energy": "O 99%", "motion": "stretches Ge–O and V–O"}, {"frequency_cm-1": 835, "symmetry": "B1", "relative_intensity": null, "raman_active": true, "kinetic_energy": "O 100%", "motion": "stretches V–O and Ge–O"}]}, "structure": {"cell": {"a": 6.237, "c": 5.897}, "sites": [["Ge", "4a", 0, 0, 0], ["V", "4a", 0, 0, 0.4977], ["O", "8b", 0, 0.1944, 0.2452], ["O", "8b", 0, 0.1993, 0.7611]], "relaxed_in": "r²SCAN+U (U = 1 eV on V)", "starting_structure": "a calculated one from the Alexandria database"}, "ground_state": {"method": "r²SCAN+U", "program": "dft", "energy_above_hull_meV_per_atom": 0, "magnetic_order": "antiferromagnetic"}, "notes_on_the_results": {"notes": ["The field's k-mesh was a little too coarse. So HSE06's response is corrected by half of the change that PBEsol+U shows from that mesh to a converged one, since HSE06's electronic permittivity changed by about that share in our tests. Uncorrected, the mean electronic permittivity is 5.49. In our tests HSE06's electronic permittivity was 5% below the measured one in MnO, and 7 to 25% below PBEsol+U's in four oxides.", "The Born charges, as means over directions and each element's atoms, are 4.77 for Ge, 5.94 for V and −2.68 for O. A line's dipole needn't follow from the mean Born charges, since their principal values run from 4.78 to 7.50 for V and from −4.96 to −1.45 for O."]}, "run_times": {"this_property": ["r²SCAN+U finite-difference Γ-point phonons with their ground state (24 atoms, 75 k-points, spin-polarised): 41 min on 16 vCPUs (AMD EPYC).", "r²SCAN+U single point with Berry-phase polarisation, 45 runs (24 atoms, 144 k-points, spin-polarised): 92 s to 3.6 min each on 16 vCPUs (AMD EPYC), summing to 1.9 h.", "HSE06 single point (24 atoms, 18 k-points, spin-polarised): 3.4 min on 16 vCPUs (AMD EPYC).", "HSE06 DFPT permittivity and Born charges with their ground state (24 atoms, 18 k-points, spin-polarised): 40 min on 16 vCPUs (AMD EPYC).", "PBEsol+U single point, 4 runs (24 atoms, spin-polarised): from 19 s to 24 s (both of those: 48 k-points) on 4 vCPUs (AMD EPYC), summing to 85 s.", "PBEsol+U single point (24 atoms, 192 k-points, spin-polarised): 28 s on 16 vCPUs (AMD EPYC).", "PBEsol+U search for the lowest filling of the orbitals, 2 runs (24 atoms, 16 k-points, spin-polarised, light settings): 13 to 27 s each on 4 vCPUs (AMD EPYC).", "PBEsol+U single point with band energies, 2 runs (24 atoms, 192 k-points, spin-polarised): 32 s (bands at 36 k-points) and 49 s (bands at 87 k-points) on 16 vCPUs (AMD EPYC).", "PBEsol+U DFPT permittivity and Born charges with their ground state, 2 runs (24 atoms, spin-polarised): 77 s (18 k-points) and 7.8 min (96 k-points, 384-point k-mesh for the field's response in a reduced basis) on 16 vCPUs (AMD EPYC).", "Together these used 56 vCPU-hours."]}}